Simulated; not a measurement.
{"formula": "C2H5N3OS", "space_group": "P2_1/c", "property": "spin–orbit splittings at the band edges", "method": {"name": "r²SCAN with spin–orbit coupling", "program": "dft", "known_error": "In our tests on 11 semiconductors with no atom heavier than tellurium, r²SCAN's split-off energies were typically 5% under the measured ones (in Carrier and Wei, arXiv:cond-mat/0403409), while its gaps are usually too narrow, and its spin splittings have had only one test against measurement (Sakano et al., arXiv:1205.3005)."}, "notes": ["The bands, and so the gap, were made self-consistent with spin–orbit coupling, with no atom moved.", "The crystal has an inversion, which with time reversal keeps every level twofold, so no band's spins are split.", "Coordinates of k are in the reciprocal axes of the conventional cell.", "The remaining notes are on the crystal's structure and ground state.", "In a crystal of molecules, the gap in r²SCAN+rVV10 was typically 35 to 45% narrower than by G₀W₀ in our tests."], "structure": {"cell": {"a": 7.206, "b": 7.277, "c": 9.36, "beta": 98.34}, "sites": [["C", "4e", 0.0152, 0.2037, 0.3996], ["C", "4e", 0.4185, 0.7402, 0.7487], ["H", "4e", 0.115, 0.0129, 0.7126], ["H", "4e", 0.1311, 0.514, 0.8113], ["H", "4e", 0.1474, 0.5901, 0.5296], ["H", "4e", 0.382, 0.6317, 0.0502], ["H", "4e", 0.4426, 0.1956, 0.2297], ["O", "4e", 0.3614, 0.6281, 0.8304], ["N", "4e", 0.0084, 0.0483, 0.3258], ["N", "4e", 0.1467, 0.7202, 0.5734], ["N", "4e", 0.3182, 0.7012, 0.1242], ["S", "4e", 0.2225, 0.1916, 0.9617]], "relaxed_in": "r²SCAN+rVV10", "starting_structure": "a measured one from the Crystallography Open Database"}, "values": {"r²SCAN_gap_without_the_coupling_eV": 3.96, "r²SCAN_gap_with_the_coupling_eV": 3.95, "valence_top_at": "zone-boundary point k = (0.5, 0.5, −0.5)", "conduction_bottom_at": "near k = (0.25, 0, −0.08)", "valence_spin_splitting_meV": 0, "valence_spin_splitting_coefficient_α_eV_Å": 0, "conduction_spin_splitting_meV": 0, "conduction_spin_splitting_coefficient_α_eV_Å": 0}, "ground_state": {"method": "r²SCAN+rVV10", "program": "dft", "energy_above_hull_meV_per_atom": 169, "magnetic_order": "none"}, "notes_on_the_results": {"notes": ["Without the coupling, neither edge is a threefold level that lies clear of the other bands, so no split-off energy is given."]}, "run_times": {"this_property": ["r²SCAN single point, 2 runs (48 atoms): 4 s (24 k-points) and 11 s (80 k-points) on 16 vCPUs (AMD EPYC).", "r²SCAN single point with band energies, 3 runs (48 atoms, 24 k-points): from 11 s (bands at 27 k-points) to 18 s (bands at 71 k-points) on 16 vCPUs (AMD EPYC), summing to 41 s.", "r²SCAN+SOC single point with band energies (48 atoms, 24 k-points, with a search for the band edges over many further k-points): 20 s on 16 vCPUs (AMD EPYC).", "Together these used 20 vCPU-minutes."]}}